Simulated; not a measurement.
{"step": "CH3C(CH)O* → CH3CCH* + O*", "face": "RhAl(110)", "about": "Part of a network of reactions for the thermal atomic layer deposition of RhAl on itself. The slab was cut from the crystal at rev-vdW-DF2's lattice (a = 2.990 Å), and is 6.4 Å thick, with its lowest 50% of atoms held and Al and Rh outermost. In rev-vdW-DF2 it had the lowest surface energy of 8 endings of 5 low-index faces that aren't polar, each in its smallest cell, at chemical potentials midway between those of the film's equilibria with its two neighbouring solids. In rev-vdW-DF2's tests of this slab with Cl, CO and an adatom, a finer k-mesh than the energies' moved an energy of adsorption by up to 0.04 eV (2.3%), a wider cell (where the site was the same) by 0.009 eV (0.5%), and more held layers by 0.06 eV (3.7%), where the percentages are of those energies' mean size.", "method": "Plane-wave PAW DFT in our DFT code. rev-vdW-DF2 made the structures and vibrations, from starts that learned potentials proposed, and r²SCAN+rVV10, optB88-vdW and RPBE are single points on those structures. optB88-vdW is close kin to rev-vdW-DF2, so their agreement shows little, and RPBE has no dispersion, so it binds large fragments too weakly. A star marks what is adsorbed. Each fragment is alone in its cell on a clean face, where a film that grows is crowded and rough. Energies are electronic, with no zero-point energy unless they say so. The slab is Al32Rh32, with its lowest 32 atoms held, in a cell of 1.01 nm² by 25 Å, with a dipole correction. Its k-mesh is 2×2 shifted for structures and 3×3 for energies, which are extrapolated from a Gaussian smearing of 0.2 eV. Each energy had a search for lower electronic states. rev-vdW-DF2's also tested for a magnet, and the other methods have spin only where it found one. Wavenumbers are with the slab held still, so by the reduced mass the stretch of a bond to one of its atoms is too low, by up to about half where that atom is much the lighter. Reactants and products are each at their lowest found, and apart, from runs that aren't among those timed here. Atoms count as bonded within 1.22 times the sum of their covalent radii plus 0.1 Å, and hollows of different stacking aren't told apart.", "search": "The learned potential PET-MAD began 18 scans and 40 guesses with the bonds half made, and refined the lowest, which it also tried at 24 other places. Another learned potential climbed from 32 copies of the lowest tops. DFT tried 2 of the lowest paths, and a lower one may exist. Moves between sites and conformers are taken to be faster than the step. One calculator jumped between all these structures, which is the likely cause of any warning on its trajectory's energy.", "known_errors": ["Against 15 barriers of small molecules on Ru, Rh, Ir and NiAl, derived from measurements (three are those of functionals that match molecular beams, one of them RPBE), the mean absolute error was 0.41 eV (46% of the mean size) in rev-vdW-DF2, 0.50 (55%) in r²SCAN+rVV10, 0.35 (39%) in optB88-vdW and 0.16 (18%) in RPBE. On average rev-vdW-DF2 put the 7 from the gas 0.56 eV (77%) too low, the 5 splittings on the surface 0.29 eV (31%) too low and the 3 recombinations 0.28 eV (22%) too high. In rev-vdW-DF2, 29 differences between them of over 0.2 eV (0.87 on average) were 58% off, and 86% had the right sign. So rev-vdW-DF2 missed our pass mark (0.2 eV and 25%, with differences under 50% off and 85% right in sign). RPBE met it. Trends between faces are barely tested. No measured case had a halogen, a precursor or a large ligand, or was on Mo or a silicide.", "A random 162 steps were searched again on PET-MAD alone, about three times as hard and from another seed. In rev-vdW-DF2 its top was over 0.1 eV lower (about 14% of a typical barrier) in 24, and that much higher in 11. Only 10 of the lower ones were converged saddles that lead to the products, and those were at most 0.5 eV lower.", "As a test of the program alone, VASP made r²SCAN+rVV10 single points on the same structures for 1099 steps of smaller fragments without spin. Its barriers differed from our DFT code's by a mean 0.004 eV (0.6% of their mean size), and by at most 0.03."], "outcome": "The top is a saddle that was converged on DFT's forces, with a negative curvature along its mode. DFT relaxations from its two sides gave the structures before and after it. Those could stop at 0.05 eV/Å, so either may be a shelf and no true minimum.", "top_above_the_reactants_eV": {"rev-vdW-DF2": 0.81, "r²SCAN+rVV10": 0.91, "optB88-vdW": 0.81, "RPBE": 0.96, "range": "0.15 eV, 17% of their mean size (0.10 eV without RPBE)"}, "reaction_energy_eV": {"rev-vdW-DF2": -0.58, "r²SCAN+rVV10": -0.64, "optB88-vdW": -0.6, "RPBE": -0.46, "range": "0.18 eV, 32% of their mean size (0.06 eV without RPBE)", "signs": "agree"}, "rates": {"about": "By transition-state theory, at kT/h over the highest in free energy of the top and the two sides, with no tunnelling, diffusion or count of equivalent paths. Where two fragments meet, a constant is per site, and is to be multiplied by both coverages. The adsorbate's atoms vibrate harmonically on a rigid slab, with imaginary modes and those under 50 cm⁻¹ raised to that, which understates the entropy of what is loosely bound.", "°C": [200, 300, 400], "forward": {"rev-vdW-DF2_zero_point_change_to_the_top_eV": -0.09, "rev-vdW-DF2_prefactor_over_the_top_at_300_°C_per_s": "4.9e+12", "log10_rate_constant_per_s": {"rev-vdW-DF2": [5.0, 6.4, 7.4], "r²SCAN+rVV10": [3.9, 5.5, 6.6], "optB88-vdW": [4.9, 6.3, 7.3], "RPBE": [3.4, 5.1, 6.3], "range": [1.6, 1.3, 1.1], "range_without_RPBE": [1.1, 0.9, 0.8]}}, "backward": {"rev-vdW-DF2_zero_point_change_to_the_top_eV": -0.03, "rev-vdW-DF2_prefactor_over_the_top_at_300_°C_per_s": "5.0e+12", "log10_rate_constant_per_s": {"rev-vdW-DF2": [-1.8, 0.7, 2.5], "r²SCAN+rVV10": [-3.5, -0.6, 1.4], "optB88-vdW": [-2.1, 0.5, 2.4], "RPBE": [-2.1, 0.5, 2.4], "range": [1.7, 1.3, 1.1], "range_without_RPBE": [1.7, 1.3, 1.1]}}}, "in_rev-vdW-DF2": {"apart": {"CH3C(CH)O*": "C to 1 Al and 1 Rh; O to 1 Al and 1 Rh", "CH3CCH*": "C to 2 Al and 1 Rh (×2)", "O*": "O to 2 Al and 1 Rh"}, "along_the_path": {"before": {"eV_against_the_top_on_the_structures_mesh": -0.5, "parting_C3–O8_Å": 1.43, "bonded": "C to 2 Rh; C to 1 Rh; O to 2 Al"}, "top": {"eV_against_the_top_on_the_structures_mesh": 0.0, "parting_C3–O8_Å": 1.94, "bonded": "C to 2 Rh; C to 1 Rh; O to 2 Al"}, "after": {"eV_against_the_top_on_the_structures_mesh": -0.85, "parting_C3–O8_Å": 2.81, "bonded": "C to 1 Al and 2 Rh (×2); O to 2 Al and 1 Rh"}}, "at_the_top": {"bonds_to_the_slab_Å": {"C1–Rh(s)": [2.12, 2.25], "C3–Rh(s)": [2.08], "O8–Al(s)": [1.83, 1.86]}, "own_bonds_Å": {"C1–H2": 1.1, "C1–C3": 1.37, "C3–C4": 1.49, "C4–H5": 1.1, "C4–H6": 1.1, "C4–H7": 1.1}, "bader_charge_e": -1.57, "bader_charges_e": {"C1": -0.32, "H2": 0.06, "C3": -0.07, "C4": 0.07, "H5": 0.03, "H6": 0.02, "H7": 0.03, "O8": -1.39}, "work_function_eV": {"clean": 5.05, "with_it": 4.44}, "d_band_centre_of_the_bonded_atoms_when_clean_eV": -1.61, "largest_move_of_a_slab_atom_Å": 0.29, "wavenumbers_cm-1": "396i 116 131 185 203 281 310 381 465 490 528 748 900 956 992 1064 1344 1399 1410 1422 2929 2956 2993 3015", "structure_Å": "C1 0.00 0.00 1.60; H2 -0.39 0.68 2.37; C3 -0.25 -1.33 1.84; C4 -0.60 -2.06 3.08; H5 0.28 -2.15 3.74; H6 -0.99 -3.07 2.87; H7 -1.38 -1.49 3.61; O8 1.09 -2.53 1.10; Rh(s) 0.75 1.10 -0.06; Rh(s) -1.13 -1.07 -0.03; Al(s) 1.77 -1.24 -0.02; Al(s) -0.02 -3.56 0.02"}}, "run_times": ["a search for a fragment's poses with the learned potential PET-MAD (72 atoms): 352 s on 16 vCPUs (Intel Xeon).", "a search for a step's saddles with the learned potential PET-MAD (72 atoms): 623 s on 16 vCPUs (AMD EPYC).", "rev-vdW-DF2 search for a saddle and its ends in our DFT code, with the learned potential PET-MAD choosing the steps, 2 runs (72 atoms): 247 to 376 s each on 16 vCPUs (AMD EPYC, Intel Xeon).", "rev-vdW-DF2 relaxation of a slab in our DFT code (64 atoms): 21 s on 16 vCPUs (AMD EPYC).", "rev-vdW-DF2 single point on a slab in our DFT code, with a search for lower electronic states, 3 runs (64 to 72 atoms): 12 to 206 s each on 16 vCPUs (AMD EPYC).", "r²SCAN+rVV10 single point on a slab in our DFT code, with a search for lower electronic states, 2 runs (64 to 72 atoms): 72 to 106 s each on 16 vCPUs (AMD EPYC).", "optB88-vdW single point on a slab in our DFT code, with a search for lower electronic states, 2 runs (64 to 72 atoms): 21 to 54 s each on 16 vCPUs (AMD EPYC, Intel Xeon).", "RPBE single point on a slab in our DFT code, with a search for lower electronic states, 2 runs (64 to 72 atoms): 18 to 80 s each on 16 vCPUs (AMD EPYC, Intel Xeon).", "searches for saddles and their ends with a learned potential, and not DFT (72 atoms): 22 s on one shared H100.", "rev-vdW-DF2 force constants of an adsorbate by finite differences in our DFT code, 2 runs (72 atoms): 197 to 279 s each on 16 vCPUs (AMD EPYC)."]}